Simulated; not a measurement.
{"formula": "ScPt", "space_group": "Pm-3m", "property": "relaxed structure and ground state", "method": {"name": "LDA", "program": "dft", "in_general": "The crystal is relaxed with density functional theory in a plane-wave PAW code, using LDA, the local density approximation, with spin. DFT starts from a learned potential's guess (PET-MAD or PET-OMat) where that lies near the starting structure, and from the starting structure too where the guess goes far. A few collinear magnetic orders are tried wherever a moment survives, and the relaxation keeps the starting symmetry unless such an order lowers it. All this is at 0 K, for perfectly ordered crystals, without zero-point energy, spin–orbit coupling, a Hubbard U or long-range dispersion forces.", "caveats": ["Its PAW files were made for PBE, and in tests two programs' LDA formation energies typically differed by 0.01 eV per atom, and by 0.02 in oxides."]}, "structure": {"cell": {"a": 3.229}, "sites": [["Sc", "1a", 0, 0, 0], ["Pt", "1b", 0.5, 0.5, 0.5]], "relaxed_in": "LDA", "starting_structure": "a measured one from the Crystallography Open Database", "before_relaxation": {"space_group": "Pm-3m", "cell": {"a": 3.268}, "sites": [["Sc", "1a", 0, 0, 0], ["Pt", "1b", 0.5, 0.5, 0.5]]}}, "values": {"volume_Å3_per_atom": 16.83, "density_g_per_cm3": 11.84, "formation_energy_eV_per_atom": -1.24, "band_gap_eV": 0.0, "magnetic_order": "none"}, "measured": ["Measured at an unlisted temperature: a = 3.268 Å (Physical Review, Section A 137, 119, 1965; COD 1523662). The relaxed volume is 3.5% smaller."], "notes_on_the_results": {"notes": ["Relaxed ScPt: space group Pm-3m, 2 atoms in the primitive cell, 16.83 Å³ per atom, 11.84 g/cm³", "Neighbours: Sc has 8 Pt at 2.80 Å and 6 Sc at 3.23 Å. Pt has 8 Sc at 2.80 Å and 6 Pt at 3.23 Å.", "Formation energy: −1.240 eV per atom, from hcp Sc (space group P6_3/mmc) and fcc Pt (space group Fm-3m).", "Magnetism: no moments. No lower state came from starting with parallel spins.", "Band gap (LDA): none, so it is a metal. The density of states at the Fermi level, averaged over about 0.1 eV, is 0.63 per eV per atom."]}, "run_times": {"this_calculation": ["LDA single point, 4 runs (2 atoms): from 4 s (256 k-points, spin-polarised) to 4 s (1,458 k-points, spin-polarised, light settings) on 4 vCPUs (Intel Xeon), summing to 16 s.", "LDA relaxation, 2 runs (2 atoms, 4 steps): 6 s (2,916 k-points) and 8 s (6,912 k-points) on 4 vCPUs (Intel Xeon).", "LDA single point with band energies (2 atoms, 1,372 k-points, bands at 231 k-points): 5 s on 4 vCPUs (Intel Xeon).", "Together these used 2.3 vCPU-minutes."]}}